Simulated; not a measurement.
{"formula": "Bi3InSn2Se8", "space_group": "C2/m", "property": "Mössbauer parameters", "of": {"nucleus": "119Sn"}, "method": {"name": "r²SCAN+rVV10", "program": "dft", "known_error": "In our tests its isomer shifts missed 27 measured ones by 0.12 mm/s on average, and its splittings were typically a quarter off, and too large for tin(II)."}, "notes": ["The parameters are for atoms at rest. Velocities are for the γ ray of 23.87 keV. The splitting has the sign of eQVzz, for the excited level's tabulated quadrupole moment Q of −132 mb (Stone, IAEA, INDC(NDS)-0833, 2021).", "The isomer shift is against CaSnO₃ or SnO₂, from the density at the nucleus by a straight line that is fitted to the measured shifts of 27 sites. How well it ranks similar crystals hasn't been tested.", "Spin–orbit coupling is left out, which can move the gradients at and beside Bi, In and Sn. In our tests it moved some heavy elements' by next to nothing, and Bi's in Bi₂Se₃ by over half.", "The remaining notes are on the crystal's structure and ground state.", "Without spin–orbit coupling, the gap in r²SCAN+rVV10 of a compound of Pb, Bi or Po can be far wider than the real one, as it is in PbTe and Bi₂Te₃.", "With spin–orbit coupling a gap in r²SCAN+rVV10 is usually too narrow, so it needn't be nearer the real one than the gap without."], "values": {"sites": {"Sn": {"isomer_shift_mm_per_s": 3.49, "quadrupole_splitting_mm_per_s": 1.16, "Vzz_1e21_V_per_m2": -14.0, "asymmetry": 0.01, "Vzz_axis": "at 22° to its shortest bond (to Se)"}}}, "structure": {"cell": {"a": 13.636, "b": 4.123, "c": 15.429, "beta": 114.09}, "sites": [["Bi", "2a", 0, 0, 0], ["Bi", "4i", 0.3495, 0, 0.1396], ["In", "2d", 0, 0.5, 0.5], ["Sn", "4i", 0.2819, 0, 0.6428], ["Se", "4i", 0.0028, 0, 0.1918], ["Se", "4i", 0.1184, 0, 0.4648], ["Se", "4i", 0.3354, 0, 0.9365], ["Se", "4i", 0.3397, 0, 0.3209]], "relaxed_in": "r²SCAN+rVV10", "starting_structure": "a calculated one from the Open Quantum Materials Database"}, "ground_state": {"method": "r²SCAN+rVV10", "program": "dft", "energy_above_hull_meV_per_atom": 8, "magnetic_order": "none"}, "notes_on_the_results": {"notes": ["By Löwdin's projections, Sn's valence shell holds 1.86 s and 1.77 p electrons, of which the p orbital along the axis of Vzz holds 0.68 electrons, and the two across it 0.54 each on average. These counts move charge from anions to cations, so they compare only between sites with like neighbours, and to about 0.03 electron. In our tests an imbalance of under 0.2 electron followed the gradient poorly. In a few test crystals an s electron was worth about +3.6 mm/s of shift, and a p electron −0.4."]}, "run_times": {"this_property": ["r²SCAN+rVV10 single point with electric field gradients (14 atoms, 135 k-points): 16 s on 16 vCPUs (AMD EPYC).", "r²SCAN+rVV10 single point (14 atoms, 135 k-points): 25 s on 16 vCPUs (AMD EPYC).", "Together these used 11 vCPU-minutes."]}}